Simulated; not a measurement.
{"title": "The residual resistivity of Al2Lu (C15) with vacancies on sites of Al, 5.9 for each 100 of all its sites, which is 9% of its Al sites", "composition, at.%": {"Lu": 35.4, "Al": 64.6}, "the perfect crystal": "Al2Lu (C15), Fd-3m (227)", "series": ["The residual resistivity of Al2Lu (C15) with vacancies on sites of Al", "The residual resistivity of Al2Lu (C15) with defects, about 6 for each 100 of all the crystal's sites", "The residual resistivity of aluminides with vacancies on sites of Al, about 6 for each 100 of all the crystal's sites"], "method": "The Kubo–Greenwood formula, summed by our own script on the levels and velocities of plane-wave PAW DFT in VASP 6.6.1, in r²SCAN, PBEsol and LDA, all on structures that PBEsol relaxed at 400 eV on 2×2×2 k-points. Each method has one self-consistent run on each cell, on 8 other inequivalent k-points, at 400 eV, with a Gaussian smearing of 0.1 eV and the PBE PAW datasets Al and Lu_3. The runs have no spin, and no moments were tried. A periodic cell conducts perfectly by itself, so each one's conductivity, as a mean over directions, was summed with an added scattering rate η of 0.1 to 0.5 eV (a Lorentzian's half width), and fitted to 1/(ρ + aη) + cη. The result is the cells' mean ρ, and the extrapolation is our own. The atoms are at rest, so it leaves out phonons, as well as grain boundaries, surfaces, spin–orbit coupling and localisation beyond the cell.", "structures found by": "Three supercells of different shapes each had 68 Lu and 136 Al sites. In each, 12 random Al atoms were taken out. Each cell was shaken and relaxed on the learned potential PET-MAD, and PBEsol then relaxed its atoms and its cell. The disorder is frozen in, and wasn't annealed. We didn't calculate whether the crystal would hold so much, or would hold it in this form, so a real film may instead have other defects, clusters or a second phase.", "our tests": "We compared about 680 of our results with about 3 defects for each 100 sites, in PBEsol, with the dilute limit by another method and program, which they needn't match exactly. In hosts with ample carriers, about 530 defects with no spin gave a median of 0.99 times that limit, with four fifths between 0.78 and 1.22 times, and all between 0.3 and 2.5. Another 70 weak scatterers, whose limit is under 5 µΩ·cm, gave 0.8 to 2.3 times, and 34 that were run with spin 0.2 to 1.9. In semimetals and other hosts with few carriers, 46 gave 0.1 to 3.3 times. That leaves out the cases that we call unresolved and ten whose guests lay in another place, and no larger amount was compared. The functionals share these errors, so their spread is no bound on them.", "lab check": "This method narrowly passed its lab check on crystals. r²SCAN (or PBEsol, for three with moments) was off by a factor of 1.32 on average, where our limit for passing is 1.35, against the measured residual resistivities of 21 crystals with 2 to 26% of vacancies or solutes. It gave 0.6 to 1.3 times the measured value, but 3.5 times for one nitride whose perfect crystal is unstable. It put in the right order all ten pairs that differ only in amount, and whose measured values differ by over 20%. None had interstitials or exchanged atoms, and none was of NiAl, TiN, Ru, Mo, Rh or Ir.", "results": {"r²SCAN": {"the residual resistivity, in µΩ·cm": 82.3, "the same from each cell alone, µΩ·cm": [78.9, 84.2, 83.7], "the same from η of 0.2 to 0.6 eV, µΩ·cm": 84.8, "the same for the perfect crystal, which should give zero, µΩ·cm": 5.0, "states at the Fermi level, per eV and atom": 0.6, "the perfect crystal's states there": 0.58}, "PBEsol": {"the residual resistivity, in µΩ·cm": 82.8, "the same from each cell alone, µΩ·cm": [78.9, 85.0, 84.4], "the same from η of 0.2 to 0.6 eV, µΩ·cm": 85.6, "the same for the perfect crystal, which should give zero, µΩ·cm": 5.8, "states at the Fermi level, per eV and atom": 0.67, "the perfect crystal's states there": 0.66}, "LDA": {"the residual resistivity, in µΩ·cm": 84.1, "the same from each cell alone, µΩ·cm": [80.3, 86.4, 85.7], "the same from η of 0.2 to 0.6 eV, µΩ·cm": 87.1, "the same for the perfect crystal, which should give zero, µΩ·cm": 6.1, "states at the Fermi level, per eV and atom": 0.68, "the perfect crystal's states there": 0.68}}, "the methods' range, as % of their mean": 2, "the resistivity over the number of defects for each 100 of all the sites, µΩ·cm": {"r²SCAN": 14, "PBEsol": 14, "LDA": 14}, "each element's rough share of the states at the Fermi level within the atoms' spheres, in r²SCAN, %": {"Lu": 84, "Al": 16}, "the relaxed cells, in PBEsol": {"density, g/cm³": 6.62, "the perfect crystal's density, g/cm³": 6.68, "swelling over the perfect crystal with as many sites, % by volume (unsure by 0.5 points or more)": -1.2, "the largest principal strain of any cell against the perfect crystal, at equal volumes, % (unsure by up to 2 points)": 0.8, "rms move of the atoms from their sites, Å": 0.06, "shortest and typical distance from an atom of the first element to the nearest of the second, Å": {"Lu–Lu": [3.2, 3.27], "Lu–Al": [3.09, 3.14], "Al–Al": [2.62, 2.69]}}, "the first cell": {"vectors, Å": [[3.775, -11.475, 7.684], [-11.519, -7.703, -3.824], [7.628, -7.604, -15.338]], "atoms, Å": [["Al", 4.72, -10.48, -10.54], ["Al", 2.73, -10.45, -12.46], ["Al", 2.81, -12.4, -10.55], ["Al", 4.7, -12.38, -12.47], ["Al", -2.95, -14.35, -14.36], ["Al", -4.86, -14.37, -16.28], ["Al", 6.65, -8.57, -10.54], ["Al", -2.93, -16.28, -16.3], ["Al", 4.71, -14.32, -6.72], ["Al", 2.8, -14.32, -8.64], ["Al", 2.78, -16.24, -6.72], ["Al", 4.71, -16.24, -8.64], ["Al", -2.95, -18.19, -10.53], ["Al", 6.65, -10.48, -8.62], ["Al", 6.65, -12.42, -6.69], ["Al", -2.96, -20.11, -12.44], ["Al", 0.89, -14.33, -10.55], ["Al", -1.02, -14.33, -12.47], ["Al", -1.03, -16.27, -10.54], ["Al", 0.89, -16.26, -12.46], ["Al", 4.74, -18.06, -2.86], ["Al", 2.83, -18.21, -4.81], ["Al", -0.93, -8.58, -10.57], ["Al", -3.04, -22.01, -6.6], ["Al", 6.61, -14.37, -4.74], ["Al", 8.49, -16.22, -4.71], ["Al", 0.86, -18.17, -6.7], ["Al", -1.03, -18.2, -8.61], ["Al", -1.14, -20.08, -6.64], ["Al", 0.88, -20.14, -8.57], ["Al", 0.92, -10.49, -6.71], ["Al", -1.01, -10.5, -8.62], ["Al", -1.01, -12.42, -6.71], ["Al", 0.9, -12.41, -8.63], ["Al", 4.76, -6.63, -6.66], ["Al", 2.8, -6.51, -8.64], ["Al", 2.83, -8.54, -6.72], ["Al", 4.73, -8.53, -8.62], ["Al", -2.91, -10.5, -10.52], ["Al", -1.11, -21.94, -4.72], ["Al", -4.83, -12.43, -10.5], ["Al", -2.95, -12.41, -12.45], ["Al", 0.9, -14.33, -2.89], ["Al", -1.01, -14.33, -4.79], ["Al", -1.06, -16.24, -2.83], ["Al", 0.88, -16.27, -4.78], ["Al", 4.75, -10.5, -2.88], ["Al", 2.83, -10.48, -4.8], ["Al", 2.82, -12.42, -2.89], ["Al", 4.73, -12.41, -4.8], ["Al", -2.93, -14.35, -6.69], ["Al", -4.85, -14.36, -8.6], ["Al", -4.85, -16.28, -6.69], ["Al", -2.94, -16.27, -8.61], ["Al", 4.78, -14.39, 0.94], ["Al", 2.89, -14.4, -0.99], ["Al", 2.86, -16.27, 0.93], ["Al", -2.93, -18.18, -2.86], ["Al", -4.8, -18.26, -4.81], ["Al", -4.82, -20.12, -2.9], ["Al", 0.95, -6.67, -2.87], ["Al", -0.99, -6.67, -4.78], ["Al", -0.99, -8.61, -2.86], ["Al", 0.92, -8.58, -4.79], ["Al", -8.63, -10.5, -8.53], ["Al", 2.9, -4.71, -2.82], ["Al", -6.73, -12.39, -8.53], ["Al", -2.91, -6.72, -6.7], ["Al", -1.08, -18.1, -0.92], ["Al", -4.94, -8.65, -6.66], ["Al", -2.93, -8.58, -8.62], ["Al", 0.95, -10.57, 1.01], ["Al", -0.99, -10.53, -0.92], ["Al", -1.04, -12.59, 0.98], ["Al", 0.94, -12.44, -0.96], ["Al", -6.72, -14.41, -2.83], ["Al", 2.84, -6.72, -0.91], ["Al", 2.87, -8.69, 1.03], ["Al", -6.73, -16.32, -4.76], ["Al", -2.93, -10.53, -2.88], ["Al", -4.95, -10.51, -4.81], ["Al", -4.83, -12.47, -2.86], ["Al", -2.95, -12.42, -4.79], ["Al", 0.84, -14.34, 4.75], ["Al", -4.8, -4.81, -2.87], ["Al", -2.93, -4.74, -4.84], ["Al", -6.79, -18.19, 0.93], ["Al", 2.8, -12.37, 4.75], ["Al", 4.69, -12.37, 2.84], ["Al", -4.7, -14.43, -0.9], ["Al", -4.71, -16.25, 0.98], ["Al", -2.96, -6.7, 0.92], ["Al", 2.79, -16.22, -14.41], ["Al", -2.95, -8.59, -0.96], ["Al", 0.93, -2.89, 0.97], ["Al", -0.99, -2.86, -1.0], ["Al", -1.0, -4.79, 0.96], ["Al", 0.93, -4.79, -0.94], ["Al", -6.67, -6.81, -2.86], ["Al", -4.81, -18.29, 2.89], ["Al", -8.61, -8.7, -2.91], ["Al", 4.71, -18.19, -10.56], ["Al", 2.82, -18.2, -12.46], ["Al", 2.79, -20.13, -10.47], ["Al", -2.88, -12.61, 2.86], ["Al", 8.56, -14.32, -10.53], ["Al", 6.63, -14.34, -12.48], ["Al", 6.63, -16.24, -10.55], ["Al", 0.98, -8.69, 2.9], ["Al", 0.89, -18.19, -14.36], ["Al", -8.67, -10.6, -0.93], ["Al", -1.03, -20.11, -14.34], ["Al", -6.72, -12.52, -0.91], ["Al", 8.52, -18.13, -6.68], ["Al", 6.61, -18.14, -8.62], ["Al", 6.55, -20.04, -6.65], ["Al", 8.5, -20.05, -8.6], ["Al", 0.91, -22.04, -10.45], ["Al", -1.02, -22.02, -12.41], ["Al", -1.08, -23.93, -10.5], ["Al", -6.73, -16.34, 2.9], ["Al", 0.83, -10.45, -14.4], ["Al", -1.05, -12.38, -14.43], ["Al", 0.91, -12.45, -16.28], ["Lu", -0.1, -15.32, -15.33], ["Lu", 1.83, -13.35, -13.39], ["Lu", 3.76, -11.42, -15.36], ["Lu", 5.68, -9.52, -13.42], ["Lu", -0.08, -19.14, -11.48], ["Lu", 1.84, -17.21, -9.58], ["Lu", 3.75, -15.28, -11.52], ["Lu", 5.68, -13.37, -9.59], ["Lu", 7.6, -11.45, -11.49], ["Lu", -1.99, -17.23, -13.41], ["Lu", -0.17, -22.99, -7.62], ["Lu", 1.74, -21.03, -5.71], ["Lu", 3.73, -19.08, -7.67], ["Lu", 5.66, -17.16, -5.77], ["Lu", 7.58, -15.27, -7.64], ["Lu", -2.0, -21.06, -9.55], ["Lu", -3.9, -15.31, -11.48], ["Lu", -1.97, -13.38, -9.58], ["Lu", -0.08, -11.48, -11.5], ["Lu", 1.88, -9.5, -9.56], ["Lu", 3.81, -7.62, -11.49], ["Lu", -5.8, -13.38, -13.37], ["Lu", -3.93, -19.15, -7.68], ["Lu", -1.98, -17.19, -5.73], ["Lu", -0.07, -15.3, -7.67], ["Lu", 1.85, -13.36, -5.77], ["Lu", 3.77, -11.44, -7.67], ["Lu", 5.7, -9.52, -5.75], ["Lu", -0.05, -19.11, -3.8], ["Lu", 1.84, -17.21, -1.93], ["Lu", 3.7, -15.28, -3.9], ["Lu", 5.66, -13.37, -1.93], ["Lu", -3.85, -11.48, -7.65], ["Lu", -1.98, -9.56, -5.74], ["Lu", -0.03, -7.65, -7.66], ["Lu", 1.9, -5.71, -5.72], ["Lu", -7.63, -11.47, -11.36], ["Lu", -5.76, -9.53, -9.53], ["Lu", -3.88, -15.33, -3.84], ["Lu", -1.92, -13.35, -1.96], ["Lu", -0.04, -11.46, -3.84], ["Lu", 1.9, -9.56, -1.9], ["Lu", 3.81, -7.61, -3.81], ["Lu", -5.79, -13.43, -5.71], ["Lu", -3.95, -19.08, -0.05], ["Lu", -1.96, -17.3, 1.99], ["Lu", 0.05, -15.33, -0.05], ["Lu", 1.88, -13.42, 1.88], ["Lu", 3.83, -11.51, -0.06], ["Lu", -5.79, -17.24, -1.93], ["Lu", -7.75, -11.6, -3.74], ["Lu", -5.79, -9.66, -1.9], ["Lu", -3.82, -7.67, -3.84], ["Lu", -1.91, -5.73, -1.93], ["Lu", -0.03, -3.79, -3.86], ["Lu", -9.64, -9.61, -5.74], ["Lu", -7.66, -15.33, 0.05], ["Lu", -5.78, -13.45, 1.98], ["Lu", -3.87, -11.5, 0.0], ["Lu", -1.93, -9.64, 1.93], ["Lu", -0.05, -7.66, 0.01], ["Lu", 1.89, -5.79, 1.95], ["Lu", -3.92, -15.42, 3.88], ["Lu", 5.65, -21.02, -9.55], ["Lu", -0.08, -11.5, 3.86], ["Lu", 9.49, -17.17, -9.54], ["Lu", -0.01, -0.02, -0.01], ["Lu", -1.97, -13.45, -17.24]]}, "run_times": ["relaxations with the learned potential PET-MAD, and not DFT, 4 runs (192 to 204 atoms): 35 to 1,465 s each on 4 vCPUs (AMD EPYC).", "PBEsol relaxation, in VASP, 4 runs (192 to 204 atoms): 754 to 1,902 s each on 32 vCPUs (AMD EPYC, Intel Xeon).", "r²SCAN single point with optical matrix elements, in VASP, 6 runs (192 to 204 atoms): 1,765 to 4,001 s each on 32 vCPUs (AMD EPYC, Intel Xeon).", "PBEsol single point with optical matrix elements, in VASP, 6 runs (192 to 204 atoms): 1,557 to 2,374 s each on 32 vCPUs (AMD EPYC, Intel Xeon).", "LDA single point with optical matrix elements, in VASP, 6 runs (192 to 204 atoms): 1,062 to 2,337 s each on 32 vCPUs (AMD EPYC, Intel Xeon)."]}